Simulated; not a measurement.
{"formula": "ScZrIn2", "space_group": "P4/mmm", "property": "magnetic ground state among collinear orders", "method": {"name": "r²SCAN", "program": "dft", "known_error": "On metals with no moment on V to Ni or in an f shell in our tests, it told rightly whether a magnet has a net moment or is an antiferromagnet in 4 of 7, gave moments to 7 of 18 that have no magnetic order, and made weak magnets' moments several times too large. Its competing phases and elements may have used one too. Put on one zero, their energies agreed within 0.13 meV per atom in nine of ten, but about one magnetic run in fifty ended in another state."}, "notes": ["The moments are spins alone, and a site's is that within a sphere whose radius is about 0.4 of its atom's shortest bond.", "The polarisation is averaged over about 0.1 eV.", "r²SCAN can give a metal moments that are too large, or that the real one lacks, and can choose the wrong order."], "caution": "Some of these results are doubtful; see the notes after them.", "structure": {"cell": {"a": 3.16, "c": 8.842}, "sites": [["Sc", "1a", 0, 0, 0], ["Zr", "1b", 0, 0, 0.5], ["In", "2h", 0.5, 0.5, 0.2495]], "relaxed_in": "r²SCAN", "starting_structure": "a calculated one from the Alexandria database"}, "values": {"magnetic_order": "ferromagnetic", "kind_of_order_is_decided_in_this_method": false, "net_moment_μB_per_formula_unit": 0.54, "magnetisation_T": 0.071, "site_moments_μB": {"Sc": 0.43}, "spin_polarisation_at_fermi_level_percent": 21, "list_of_orders": [{"order": "spins opposed in none of the Sc–Sc pairs at 3.16 Å and all at 8.83 Å", "energy_meV_per_magnetic_atom": -1.5}, {"order": "spins opposed in none of the Sc–Sc pairs at 3.16 Å and half at 8.83 Å", "energy_meV_per_magnetic_atom": -0.3}, {"order": "parallel spins", "energy_meV_per_magnetic_atom": 0}, {"order": "spins opposed in 1/4 of the Sc–Sc pairs at 3.16 Å and all at 8.83 Å", "energy_meV_per_magnetic_atom": 21}]}, "ground_state": {"method": "r²SCAN", "program": "dft", "energy_above_hull_meV_per_atom": 2}, "notes_on_the_results": {"notes": ["By their coarse meshes of k-points, the list's energies can be several meV off.", "The magnetic order is undecided, since the lowest states are too close to rank with confidence. One of them has opposed spins and no net moment, and the values are for another.", "This is the lowest state found from ten collinear starts. The list's distances and energies, per Sc, are from rougher runs with fewer k-points, on the structure relaxed from parallel spins. With the full k-points, and relaxed only where that promised a gain, the best other state lies within 0.1 meV per Sc of it. The list leaves out further states, from +25 up."]}}